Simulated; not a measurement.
{"formula": "Fr2Se3", "space_group": "Cmc2_1", "property": "spin–orbit splittings at the band edges", "method": {"name": "r²SCAN with spin–orbit coupling", "program": "dft", "known_error": "In our tests on 11 semiconductors with no atom heavier than tellurium, r²SCAN's split-off energies were typically 5% under the measured ones (in Carrier and Wei, arXiv:cond-mat/0403409), while its gaps are usually too narrow, and its spin splittings have had only one test against measurement (Sakano et al., arXiv:1205.3005)."}, "notes": ["The bands, and so the gap, were made self-consistent with spin–orbit coupling, with no atom moved.", "Coordinates of k are in the reciprocal axes of the conventional cell.", "The remaining notes are on the crystal's structure and ground state.", "Nearly all the compounds of Fr from which the hull is built are copies of like elements' compounds, so a missing competing phase is likelier than usual."], "caution": "The crystal's structure or ground state is in some doubt; see the notes after the results.", "values": {"r²SCAN_gap_without_the_coupling_eV": 1.03, "r²SCAN_gap_with_the_coupling_eV": 1.0, "valence_top_at": "near k = (0.62, 0, 0)", "conduction_bottom_at": "near k = (0, 0.91, 0)", "valence_spin_splitting_meV": 29, "conduction_spin_splitting_meV": 11, "conduction_spin_splitting_coefficient_α_eV_Å": 0.11}, "structure": {"cell": {"a": 7.956, "b": 11.796, "c": 8.26}, "sites": [["Fr", "4a", 0, 0.0736, 0], ["Fr", "4a", 0, 0.4065, 0.2199], ["Se", "4a", 0, 0.2866, 0.6788], ["Se", "8b", 0.2363, 0.3302, 0.8447]], "relaxed_in": "r²SCAN+rVV10", "starting_structure": "a guess, made by putting other elements into another crystal's structure, with its cell estimated from like compounds, by learned potentials and a fit to DFT's volumes"}, "ground_state": {"method": "r²SCAN+rVV10", "program": "dft", "energy_above_hull_meV_per_atom": 0, "magnetic_order": "none"}, "notes_on_the_results": {"notes": ["Without the coupling, neither edge is a threefold level that lies clear of the other bands, so no split-off energy is given.", "Spins at the valence edge: the band's two branches lie 29 meV apart, with their spins along [0 1 0]. The edge is a valley away from the k-points at which time reversal makes them meet, so it has no linear coefficient. Of such points the band comes nearest to the edge at the zone-boundary point k = (0.5, 0.5, 0), 46 meV lower, near which its branches part by 2αk, with α of 0.12 eV Å along [1 0 0], 0.07 along [0 0 1], and next to nothing at right angles to both.", "Spins at the conduction edge: the band's two branches lie 11 meV apart. The edge lies 0.050 Å⁻¹ from the zone-boundary point k = (0, 1, 0), where time reversal makes them meet, and 2.7 meV lower than the band there. Near that point they part by 2αk, with a linear coefficient α of 0.11 eV Å along [0 1 0] and next to nothing across it. The spins keep mostly to one axis, along [1 0 0]. Their component along it makes up 97% of their squared length, with each direction of k weighted by its splitting squared. Rashba's pattern makes up 32% of the spins' squared length, with the same weights.", "The remaining notes are on the crystal's structure and ground state.", "At its size, the gap in r²SCAN+rVV10 is typically 20 to 40% too narrow, by our tests, and can be under half the real one."]}, "run_times": {"this_property": ["r²SCAN single point, 2 runs (10 atoms): 40 s (36 k-points) and 79 s (128 k-points) on 4 vCPUs (Intel Xeon).", "r²SCAN single point with band energies (10 atoms, 36 k-points, bands at 54 k-points): 16 s on 16 vCPUs (AMD EPYC).", "r²SCAN single point with band energies (10 atoms, 36 k-points, bands at 11 k-points): 53 s on 4 vCPUs (Intel Xeon).", "r²SCAN+SOC single point with band energies (10 atoms, 36 k-points, with a search for the band edges over many further k-points): 10 min on 16 vCPUs (Intel Xeon).", "Together these used 3.0 vCPU-hours."]}}